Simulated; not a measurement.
{"formula": "Cu4CdZnSn2S8", "space_group": "P-42m", "property": "point defect", "of": {"defect": "Zn vacancy"}, "method": {"name": "DD-RSH-CAM supercell at one k-point, with the atoms held where r²SCAN left them after a search in PBEsol, and corrected for its size", "program": "VASP 6.6.1, with our DFT code for the band gap and the permittivities, and pydefect 0.10.1 for the correction"}, "notes": ["Those differ slightly, which adds to the error of any difference between the runs, and can by itself fail a check.", "Charges from +2 to −2 were calculated, in a supercell of 64 atoms whose images lie 11.0 Å apart. There, at one mean-value k-point, away from Γ, VASP relaxed 15 defect structures with PBEsol, and then, with r²SCAN, the best at each charge that the defect held. A relaxation stops, often at its first step in the second functional, once it is predicted to gain under 4 meV more in the first or 8 meV in the second, and that gain is counted. One that runs out of steps may have up to 50 meV left. The size correction (after Kumagai and Oba) uses a static permittivity of 11.0 to 11.5 by axis, from our DFT code's perturbation theory with r²SCAN. That functional gives this crystal a direct gap of only 0.31 eV, so the permittivity is a rough one, from a coarse k-mesh that avoids the points of high symmetry.", "At a charge of 0 or above, the vacancy's holes can bond the anions around it in many ways. So further starting structures brought those anions together, or moved one towards the empty site. The most promising new structures, if any, were also relaxed in r²SCAN, and count where it finds them clearly lower. A still lower one isn't ruled out.", "The remaining notes are on the crystal's structure and ground state.", "r²SCAN puts Cu's and Ag's filled d levels too high, so such a compound's gap is typically 0.6 to 1.1 eV too narrow, and can close."], "caution": "Some of these results are doubtful; see the notes after them.", "structure": {"cell": {"a": 5.488, "c": 10.894}, "sites": [["Cu", "4m", 0, 0.5, 0.256], ["Cd", "1a", 0, 0, 0], ["Zn", "1b", 0.5, 0.5, 0.5], ["Sn", "1c", 0, 0, 0.5], ["Sn", "1d", 0.5, 0.5, 0], ["S", "4n", 0.2569, 0.2569, 0.142], ["S", "4n", 0.2558, 0.2558, 0.6303]], "relaxed_in": "r²SCAN", "starting_structure": "a calculated one from the Materials Project"}, "values": {"host_band_gap_eV": 1.53, "stable_charges": [0, -1, -2], "transition_levels": [{"charges": "0/-1", "above_valence_band_eV": null, "below_conduction_band_eV": null}, {"charges": "-1/-2", "above_valence_band_eV": null, "below_conduction_band_eV": null}]}, "ground_state": {"method": "r²SCAN", "program": "our DFT code", "energy_above_hull_meV_per_atom": 10, "magnetic_order": "none"}, "notes_on_the_results": {"notes": ["VASP then ran DD-RSH-CAM on three of the defect's structures and on the perfect cell, with the atoms held. Those are the states that were stable in r²SCAN or might become so, and the hybrid hasn't tested any other charge. The valence-band top is the perfect cell's highest level, moved by r²SCAN's step from its k-point to the true top, and the gap of 1.5 eV is DD-RSH-CAM's by our DFT code. These values leave out spin–orbit coupling, which narrows the ground state's gap by 0.02 eV. DD-RSH-CAM's share of exact exchange falls from 100% at short range to 10% at long range, which is the inverse of the crystal's electronic permittivity, and is half way between at 0.4 Å. In our tests DD-RSH-CAM gives Cu₂O its measured gap, but makes those of CuCl, CuBr and CuI 0.5 to 0.8 eV too wide.", "A carrier is widely spread in the hybrid. In so small a cell its exchange with itself and the size correction then make its level too deep, so that isn't settled. In our tests such acceptors came out 0.15 to 0.35 eV deeper than measured.", "As the Fermi level rises through the gap, the defect's charge goes from 0 to −1, then −2. (0/−1) isn't settled, and came out 0.26 eV above the valence-band top and 1.27 eV below the conduction-band bottom. (−1/−2) isn't settled, and came out 0.62 eV above the valence-band top and 0.91 eV below the conduction-band bottom. No positive state was found to be stable in the gap.", "Counting from the valence-band top, the study from r²SCAN's energies, in HSE06's gap of 1.1 eV, has (0/−1) not settled; (−1/−2) not settled. Not all of that study's levels are settled.", "At a charge of −2, its 4 nearest S (at first 2.37 Å away) move by under 0.05 Å on average. At a charge of −1, with one unpaired electron, its 4 nearest S (at first 2.37 Å away) move by under 0.05 Å on average. At a charge of 0, its 4 nearest S (at first 2.37 Å away) move by up to 0.6 Å inwards, and two S have formed a bond of 2.13 Å.", "At a charge of −1 a carrier has a wide orbital, which in so small a cell gains up to 0.17 eV too much by exchange with itself, so it may be bound that much less."], "on_the_method": {"known_error": "This sort of defect wasn't checked systematically, but donors' levels deeper than 0.1 eV were 0.4 eV from measured ones on average, and anion vacancies' 0.2 eV."}}, "run_times": {"this_property": ["Our DFT code, r²SCAN DFPT permittivity and Born charges with their ground state (16 atoms, 128 k-points, further k-points of its own for the field's response): 90 s on 16 vCPUs (AMD EPYC).", "Our DFT code, RPA@r²SCAN dielectric matrix at one q-point with its ground state (16 atoms, 2 k-points, 1,369 empty bands, 150 eV screening cutoff): 45 s on 16 vCPUs (Intel Xeon).", "Our DFT code, DD-RSH-CAM single point (16 atoms, 75 k-points): 3.6 min on 16 vCPUs (Intel Xeon).", "Our DFT code, DD-RSH-CAM's screened stand-in single point with band energies (16 atoms, 75 k-points, bands at 4 k-points): 5.0 min on 16 vCPUs (Intel Xeon).", "Our DFT code, r²SCAN single point (16 atoms, 36 k-points): 11 s on 4 vCPUs (Intel Xeon).", "Our DFT code, HSE06 single point with band energies (16 atoms, 75 k-points, bands at 4 k-points): 4.2 min on 16 vCPUs (Intel Xeon).", "Our DFT code, r²SCAN single point with band energies (16 atoms, 64 k-points, bands at 4 k-points): 12 s on 4 vCPUs (Intel Xeon).", "Our DFT code, r²SCAN DFPT permittivity and Born charges with their ground state (16 atoms, 32 k-points): 3.0 min on 16 vCPUs (Intel Xeon).", "Our DFT code, r²SCAN DFPT Γ-point phonons with their ground state (16 atoms, 32 k-points): 17 min on 16 vCPUs (Intel Xeon).", "pydefect, finite-size charge corrections, 13 runs: 2 to 4 s each on 4 vCPUs (AMD EPYC), summing to 37 s.", "Its runs, timed or not, include those on the perfect crystal, and the semilocal search for the defect's structures."]}}